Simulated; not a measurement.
{"formula": "K2PbNp3S8", "space_group": "R3m", "property": "Bader charges", "method": {"name": "r²SCAN+rVV10, with Bader's analysis of the density", "program": "our DFT code", "known_error": "In our tests on over 100 crystals, our DFT code's and VASP's mean charges of an element differed by 0.01 e in the median, and by about 0.3 e at most, in perchlorates, where our DFT code's match a calculation with all the electrons."}, "notes": ["Sites are numbered by element in the order of the structure's list, and are given only where an element's atoms differ by 0.05 e or more.", "A Bader charge is not an oxidation state: in a salt it's usually smaller, and in an alloy it also counts how the atoms share the space.", "Our own script averages the atoms' charges, and gives any maximum of the density on a bond between two like atoms of a non-metal or metalloid to those atoms.", "The values leave out spin–orbit coupling.", "The remaining notes are on the crystal's structure and ground state.", "A partly filled 5f shell has several states in r²SCAN, and a calculation can end in one that is up to 0.1 eV per atom above the lowest, with another gap and another ranking of the magnetic orders.", "The ground state's moments on neptunium are the spins alone, without the orbital moments that spin–orbit coupling brings. The real moments on neptunium, and their order, may be quite different, or they may vanish.", "r²SCAN puts the filled 5f levels of neptunium too high and the empty ones too low, so the real gap may be much wider than r²SCAN's.", "With spin–orbit coupling a gap in r²SCAN+rVV10 is usually too narrow, so it needn't be nearer the real one than the gap without.", "r²SCAN+rVV10 can choose the wrong magnetic order, or give one to a crystal that really has none."], "values": {"mean_charges_e": {"K": 0.83, "Pb": 1.06, "Np": 2.06, "S": -1.11}, "charges_of_unlike_sites_e": {"S1": -1.15, "S2": -1.14, "S3": -1.1, "S4": -1.09}, "mean_basin_volumes_Å3": {"K": 22.3, "Pb": 33.8, "Np": 19.4, "S": 34.8}}, "structure": {"cell": {"a": 8.127, "c": 22.457}, "sites": [["K", "3a", 0, 0, 0], ["K", "3a", 0, 0, 0.3655], ["Pb", "3a", 0, 0, 0.6152], ["Np", "9b", 0.1686, 0.8314, 0.8313], ["S", "3a", 0, 0, 0.2294], ["S", "3a", 0, 0, 0.7694], ["S", "9b", 0.1519, 0.8481, 0.103], ["S", "9b", 0.1756, 0.8244, 0.5643]], "relaxed_in": "r²SCAN+rVV10", "starting_structure": "a calculated one from the Alexandria database"}, "ground_state": {"method": "r²SCAN+rVV10", "program": "our DFT code", "energy_above_hull_meV_per_atom": 101, "magnetic_order": "antiferromagnetic"}, "notes_on_the_results": {"notes": ["The basins leave out 3% of the cell, where the density is under 0.001 electrons per bohr³."]}, "run_times": {"this_property": ["Our DFT code, r²SCAN+rVV10 single point with Bader charges (28 atoms, 64 k-points, spin-polarised): 10 min on 16 vCPUs (AMD EPYC)."]}}